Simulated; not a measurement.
{"formula": "Ba3VO5", "space_group": "I4/mcm", "property": "Raman spectrum", "method": {"name": "harmonic modes at Γ, from force constants by displacements in r²SCAN+U", "program": "The DFT code, with our own scripts for the modes and their symmetries", "known_error": "In our tests on 11 magnets with a gap, ten of them with a U, half of 62 measured Raman lines were met within 1.2%, and nine in ten within 3.8%; none of those crystals had an imaginary mode at Γ."}, "notes": ["Only a few kinds of bond are examined in naming a mode's motion, so it may also stretch others.", "Scattering by magnons is left out.", "Wavevectors q are in the reciprocal axes of the conventional cell.", "The remaining notes are on the crystal's structure and ground state.", "r²SCAN+U can choose the wrong magnetic order, or give one to a crystal that really has none.", "A U can give moments to a compound with one d electron that really has none, as it does the metal SrVO₃, and VO₂, whose ions really pair."], "caution": "Some of these results are doubtful; see the notes after them.", "structure": {"cell": {"a": 7.269, "c": 11.891}, "sites": [["Ba", "4a", 0, 0, 0.25], ["Ba", "8h", 0.1796, 0.6796, 0], ["V", "4b", 0, 0.5, 0.25], ["O", "4c", 0, 0, 0], ["O", "16l", 0.1358, 0.6358, 0.344]], "relaxed_in": "r²SCAN+U (U = 1 eV on V)", "starting_structure": "a calculated one from the Materials Project"}, "values": {"lines_allowed_by_symmetry": 15, "strongest_line_cm-1": null, "strongest_line_percent_of_area": null, "strongest_line_efficiency_1e-9_per_cm_per_sr": null, "total_efficiency_1e-9_per_cm_per_sr": null, "lines": [{"frequency_cm-1": 56, "symmetry": "Eg", "kinetic_energy_and_motion": "Ba 98%"}, {"frequency_cm-1": 67, "symmetry": "B1g", "kinetic_energy_and_motion": "Ba 100%"}, {"frequency_cm-1": 77, "symmetry": "B1g", "kinetic_energy_and_motion": "O 100%; bends VO₄ groups"}, {"frequency_cm-1": 81, "symmetry": "Eg", "kinetic_energy_and_motion": "Ba 74%, V 17%"}, {"frequency_cm-1": 108, "symmetry": "A1g", "kinetic_energy_and_motion": "Ba 100%"}, {"frequency_cm-1": 125, "symmetry": "B2g", "kinetic_energy_and_motion": "Ba 71%, V 16%"}, {"frequency_cm-1": 127, "symmetry": "Eg", "kinetic_energy_and_motion": "O 72%, Ba 19%"}, {"frequency_cm-1": 165, "symmetry": "Eg", "kinetic_energy_and_motion": "O 75%, V 21%; turns VO₄ groups"}, {"frequency_cm-1": 196, "symmetry": "B2g", "kinetic_energy_and_motion": "O 46%, Ba 28%, V 26%; shifts VO₄ groups"}, {"frequency_cm-1": 298, "symmetry": "Eg", "kinetic_energy_and_motion": "O 68%, V 26%; bends VO₄ groups"}, {"frequency_cm-1": 356, "symmetry": "A1g", "kinetic_energy_and_motion": "O 100%; bends VO₄ groups"}, {"frequency_cm-1": 391, "symmetry": "B2g", "kinetic_energy_and_motion": "O 77%, V 22%; bends VO₄ groups"}, {"frequency_cm-1": 639, "symmetry": "Eg", "kinetic_energy_and_motion": "O 72%, V 27%; stretches V–O antisymmetrically"}, {"frequency_cm-1": 748, "symmetry": "B2g", "kinetic_energy_and_motion": "O 64%, V 36%; stretches V–O antisymmetrically"}, {"frequency_cm-1": 766, "symmetry": "A1g", "kinetic_energy_and_motion": "O 100%; stretches V–O symmetrically"}], "optical_modes_by_where_symmetry_allows_them": {"Raman": "3A1g + 2B1g + 4B2g + 6Eg", "infrared": "5A2u + 8Eu", "neither Raman nor infrared": "2A1u + 3A2g + 3B1u + B2u"}}, "ground_state": {"method": "r²SCAN+U", "program": "dft", "energy_above_hull_meV_per_atom": 0, "magnetic_order": "antiferromagnetic", "kind_of_order_is_decided_in_this_method": false}, "notes_on_the_results": {"notes": ["The lines' areas aren't calculated. The DFT code gives a magnet's only in a GGA, and in PBEsol without a U this one has no gap, or almost none.", "An imaginary frequency means that in r²SCAN+U the crystal would distort along that vibration. Moving the atoms along the vibration at 85i cm⁻¹ would lower the space group to I422.", "An imaginary mode, A1u at 85i cm⁻¹, isn't Raman-active, and so isn't among the lines.", "Its harmonic spectrum, by frozen waves, has a mode of 91i cm⁻¹ at the zone-boundary point q = (0, 0, 1), so the crystal may distort at 0 K, and all of this is for the undistorted structure.", "The remaining notes are on the crystal's structure and ground state.", "The magnetic order is undecided, since the lowest states are too close to rank with confidence.", "The gap depends on the order: in r²SCAN+U and on the same k-points, another state, with a net moment of 1.0 μB per formula unit, has a gap that is 0.17 eV narrower."]}, "run_times": {"this_property": ["r²SCAN+U finite-difference Γ-point phonons with their ground state (18 atoms, 75 k-points, spin-polarised): 3.7 min on 16 vCPUs (AMD EPYC).", "PBEsol single point (18 atoms, 32 k-points, spin-polarised): 11 s on 4 vCPUs (AMD EPYC).", "Together these used 60 vCPU-minutes."]}}